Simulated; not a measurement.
{"formula": "Ga4SnO7", "space_group": "Pmn2_1", "property": "point defect", "of": {"defect": "Sn on Ga's site", "site": ["Ga", "4b", 0.2441, 0.681, 0.0185]}, "method": {"name": "r²SCAN supercell at one k-point, searched from several starting structures in PBEsol, relaxed in VASP, given its energies by single points in our DFT code, corrected for its size, and set against HSE06's band edges", "program": "VASP 6.6.1 for the supercells' structures, with our DFT code for their energies, our DFT code for the band edges and the permittivity, and pydefect 0.10.1 for the correction", "known_error": "This sort of defect wasn't checked systematically, but donors' levels deeper than 0.1 eV were 0.4 eV from measured ones on average, and anion vacancies' 0.6 eV; formation energies were 0.5 eV off for Schottky and Frenkel pairs, nearly all in halides, and a like calculation of neutral oxygen vacancies was 0.8 eV off. All those tests but the oxygen vacancies' had VASP's energies for the supercells, and not our DFT code's. The cells weren't relaxed again in our DFT code, which would usually change the energies only slightly. A capture's relaxation and emission peak are more sensitive to that."}, "notes": ["The remaining notes are on the crystal's structure and ground state.", "The gap in r²SCAN is typically 20 to 30% too narrow, by our tests."], "caution": "Some of these results are doubtful; see the notes after them.", "structure": {"cell": {"a": 12.953, "b": 5.329, "c": 5.065}, "sites": [["Ga", "4b", 0.1195, 0.1704, 0], ["Ga", "4b", 0.2441, 0.681, 0.0185], ["Sn", "2a", 0, 0.6689, 0.3467], ["O", "2a", 0, 0.329, 0.1061], ["O", "4b", 0.1188, 0.8344, 0.0965], ["O", "4b", 0.1425, 0.1784, 0.651], ["O", "4b", 0.2253, 0.3591, 0.1608]], "relaxed_in": "r²SCAN", "starting_structure": "a calculated one from the Alexandria database"}, "values": {"host_band_gap_eV": 3.9, "stable_charges": [1, -1], "transition_levels": [{"charges": "+1/-1", "above_valence_band_eV": 2.57, "below_conduction_band_eV": 1.33}], "formation_energy_with_fermi_level_at_valence_band_top_eV": {"+1": -1.04, "0": 1.66, "-1": 4.09}, "formation_energy_with_fermi_level_in_mid_gap_eV": 0.91, "growth_for_these_energies": {"favours_the_defect": "most", "chemical_potentials_from_elements_at_0_K_eV": {"Sn": 0.0, "Ga": -1.01}, "in_equilibrium_with": ["the phases into which the crystal would decompose, in its place", "elemental Sn", "solid Ga₂O₃ from the Materials Project", "solid SnO₂ from the Materials Project"]}, "capture_of_a_carrier": {"charge_before": -1, "captures": "hole", "zero_phonon_line_eV": 2.43, "relaxation_energy_eV": 1.22, "mean_phonon_energy_meV": null, "huang_rhys_factor": null, "classical_barrier_to_nonradiative_capture_eV": null, "emission_peak_if_radiative_eV": 1.21, "emission_width_at_300_K_eV": null}}, "ground_state": {"method": "r²SCAN", "program": "our DFT code", "energy_above_hull_meV_per_atom": 95, "magnetic_order": "none"}, "notes_on_the_results": {"notes": ["Charges from +1 to −1 were calculated, in a supercell of 96 atoms whose images lie 10.7 Å apart. There, at one mean-value k-point, away from Γ, VASP relaxed a range of defect structures with PBEsol, and then, with r²SCAN, the best at each charge that the defect held. A relaxation stops, often at its first step in the second functional, once it is predicted to gain under 4 meV more in the first or 8 meV in the second, and that gain is counted. One that runs out of steps may have up to 50 meV left. The size correction (after Kumagai and Oba) uses a static permittivity of 6.7 to 10.3 by axis. Of two sites it is on the one that is lowest at a charge of +1, by 0.30 eV in PBEsol. Its other charges were started only there, and on another site its levels may differ.", "Aligned by the mean electrostatic potential, HSE06's valence-band top lies 0.45 eV below r²SCAN's, and its conduction-band bottom 0.35 eV above r²SCAN's, whose gap is 3.09 eV with the supercell's settings. These values leave out spin–orbit coupling, which hardly changes the ground state's gap. Unless it is said below, a deep level stays put while those edges move, so its depth changes by that edge's shift.", "The formation energies and levels are from single points in our DFT code with r²SCAN, at the same k-point, on the structures that VASP relaxed: the perfect cell's and the defect's at charges of +1, 0 and −1. The elements' energies are our DFT code's too, as the chemical potentials are. The structures, the spins, the orbitals that decide which states count and the relaxation that follows a capture are VASP's. So are r²SCAN's own gap and band edges above, and the energy by which the perfect crystal traps a carrier, which therefore compares only roughly with the energies here. The further structures were compared by VASP's energies too.", "The level (+1/−1) takes more than one electron at once (negative U), and there the charge 0 lies 0.14 eV higher.", "At a charge of +1, it has 5 O at 1.95 to 2.17 Å, where Ga had 4 O at 1.78 to 1.88 Å, and lies 0.4 Å off the site, and one O atom has moved 1.0 Å towards the defect's site. At a charge of −1, it has 4 O at 2.10 to 2.35 Å, where Ga had 4 O at 1.78 to 1.88 Å, and lies 0.5 Å off the site, and one O atom has moved 1.2 Å off its site.", "These energies put the crystal 95 meV per atom above its competing phases of other formulas, so it is taken as level with them, which narrows the chemical potentials' range or fixes them.", "At a charge of −1 the defect can capture a hole from the valence-band top, which frees 2.43 eV. The atoms then move, and give 1.22 eV to phonons, so the emission peaks at 1.21 eV. Of that relaxation, 0.26 eV is the correction for the cell's size, mostly for the ions' polarisation beyond it. The motion and its forces are only those within the cell. By the forces that set off that motion, the phonons' mean energy is 40 meV, and so the Huang–Rhys factor is 31. That makes the band 0.52 eV wide at half its height in the cold, and 0.64 eV at 300 K. The two states' parabolas cross 0.30 eV up, which is the classical barrier to capture without light. The atoms can also come to rest in another structure, as the check of that charge shows, and the energy that they give to phonons includes the further fall from there. Any error in HSE06's gap passes into these energies. This capture is at the level (0/−1), 2.43 eV above the valence-band top and 1.47 eV below the conduction-band bottom. That isn't among the levels above, since the state at a charge of 0 misses being stable by 0.14 eV where it comes nearest. In that state, with one unpaired electron and 38% of the atoms' spin on one Sn, it has 5 O at 1.98 to 2.35 Å, where Ga had 4 O at 1.78 to 1.88 Å, and lies 0.5 Å off the site, and 2 O atoms have moved 0.6 to 0.8 Å off their sites. One pair of parabolas doesn't describe a move with two such ends, so the phonons' energy, the Huang–Rhys factor, the width and the barrier can't be trusted. The hole is taken from its band's edge, though by this method it first traps itself in this crystal, by 0.60 eV, which would lower the zero-phonon line by as much. In our tests in GaN, this method's emission peaks were 0.15 to 0.9 eV too low.", "Its structures include those of a second search, for the crystal's doping limits, which chooses its own starting structures and charges. That search found the best at a charge of +1. Each of those new best structures, as PBEsol had it, was also relaxed at the charges beside its own, which gave no clearly lower state in which the defect holds its charge. Such a structure was kept in place of the first search's only if r²SCAN put it over 0.05 eV lower, both with and without the size correction and the band edges' moves. As a check on the capture, its final charge was relaxed in r²SCAN from the initial charge's structure. It ended in another structure, 0.03 eV above the state that is counted.", "O₂ is taken as no richer than at 1000 K and 1 bar, and all else is at 0 K. With the Fermi level less than 1.04 eV above the valence-band top its energy is below zero, so it would form until it had pushed the Fermi level back. No growth is in equilibrium with so unstable a crystal. Its own atoms' chemical potentials are on average 0.10 eV higher than those that are used, and one element's may be many times that, which would shift the formation energies, but not the levels.", "Only the nearest neighbours are listed, so longer bonds may be left out. HSE06 often makes so wide a gap too narrow, by a few tenths of an eV or, in the widest, by over 2 eV, so levels may lie further from one edge or both than is given, and one just inside the true gap may be missed. The edges' error also passes into the formation energies of charged states, and of those with a shallow or localised carrier."]}, "run_times": {"this_property": ["Our DFT code, r²SCAN single point (24 atoms, 36 k-points): 19 s on 4 vCPUs (AMD EPYC).", "Our DFT code, HSE06 single point with band energies (24 atoms, 18 k-points, bands at 1 k-point): 94 s on 16 vCPUs (AMD EPYC).", "Our DFT code, r²SCAN single point with band energies (24 atoms, 64 k-points, bands at 4 k-points): 26 s on 4 vCPUs (AMD EPYC).", "Our DFT code, r²SCAN DFPT Γ-point phonons, permittivity and Born charges with their ground state (24 atoms, 36 k-points, further k-points of its own for the field's response): 2.2 min on 16 vCPUs (AMD EPYC).", "pydefect, finite-size charge corrections, 16 runs: 2 to 3 s each on 4 vCPUs, summing to 33 s.", "Our DFT code, r²SCAN single point, 4 runs (96 atoms, 1 k-point): from 26 s to 81 s (spin-polarised) on 4 vCPUs (Intel Xeon), summing to 3.1 min.", "A calculation may also rest on runs that weren't added for it.", "Its runs, timed or not, include those on the perfect crystal, and any on an element, but not those behind its hull of competing phases."]}}